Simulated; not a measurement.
{"formula": "La3ScTe6", "space_group": "Pnnm", "property": "effective masses", "method": {"name": "r²SCAN+rVV10 without spin–orbit coupling or phonons, as the bare bands' conductivity masses, averaged over each edge's carriers at 300 K", "program": "The DFT code and BoltzTraP2 26.3.1", "known_error": "In our tests on two lead chalcogenides, of whose gaps spin–orbit coupling takes much, masses without it were about four times the measured ones or more."}, "notes": ["A carrier's mass is the harmonic mean over directions.", "The distance to the next band is the least at one k-point, among the states within 0.1 eV of the edge.", "The remaining notes are on the crystal's structure and ground state.", "With spin–orbit coupling a gap in r²SCAN+rVV10 is usually too narrow, so it needn't be nearer the real one than the gap without."], "caution": "Some of these results are doubtful; see the notes after them.", "structure": {"cell": {"a": 15.599, "b": 18.856, "c": 4.405}, "sites": [["La", "4g", 0.2456, 0.0978, 0], ["La", "4g", 0.3216, 0.8502, 0], ["La", "4g", 0.4482, 0.2811, 0], ["Sc", "2a", 0, 0, 0], ["Sc", "2c", 0, 0.5, 0], ["Te", "4g", 0.1029, 0.2434, 0], ["Te", "4g", 0.1255, 0.8936, 0], ["Te", "4g", 0.1847, 0.4782, 0], ["Te", "4g", 0.1888, 0.7112, 0], ["Te", "4g", 0.4131, 0.5774, 0], ["Te", "4g", 0.4748, 0.1026, 0]], "relaxed_in": "r²SCAN+rVV10", "starting_structure": "a guess, made by putting other elements into another crystal's structure, and relaxing or resizing it with learned potentials"}, "values": {"electron_mass_mₑ": 0.42, "electron_masses_by_direction_mₑ": {"along c": 0.29, "along b": 0.47, "along a": 0.65}, "electron_density_of_states_mass_mₑ": 0.41, "effective_density_of_conduction_states_at_300_K_per_cm3": 6.7e+18, "conduction_bottom_at": "Γ", "distance_to_the_next_conduction_band_eV": 0.19, "hole_mass_mₑ": 0.38, "hole_masses_by_direction_mₑ": {"along b": 0.19, "along c": 0.64, "along a": 0.95}, "hole_density_of_states_mass_mₑ": 0.44, "effective_density_of_valence_states_at_300_K_per_cm3": 7.4e+18, "valence_top_at": "Γ", "distance_to_the_next_valence_band_eV": 0.12}, "ground_state": {"method": "r²SCAN+rVV10", "program": "dft", "energy_above_hull_meV_per_atom": 0, "magnetic_order": "none"}, "notes_on_the_results": {"notes": ["Spin–orbit coupling, which is left out, takes much of r²SCAN's gap, so the real masses may be far from these, and even several times lighter.", "The gap of these bands, 0.11 eV, is well under HSE06's, 0.33, so a light band's mass is probably too light.", "The remaining notes are on the crystal's structure and ground state.", "In r²SCAN+rVV10, a gap as narrow as this crystal's is often half the real one, or less."]}, "run_times": {"this_property": ["r²SCAN+rVV10 single point with band energies, 6 runs (40 atoms, 16 k-points): from 25 s (bands at 18 k-points) to 11 min (bands at 320 k-points) on 16 vCPUs, summing to 21 min.", "BoltzTraP2, band interpolation and Boltzmann transport (40 atoms, 8 bands, 315 irreducible k-points): 6 s on 4 vCPUs (Intel Xeon).", "Together these used 5.6 vCPU-hours."]}}